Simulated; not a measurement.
{"subject": "A step of wet etching: the Si–N bond of Si(OH)₃–N(SiH₃)₂, attacked in water by water, helped by NH₃, with 3 further water molecules", "context": "The cluster is a free molecule that stands for one site of silicon nitride, with no lattice to hold it. The etchant is met in ammonia and the SC-1 clean. Clusters and etchants are crossed systematically, so this needn't be a workable etch, and one step's rate isn't a film's etch rate.", "cluster_smiles": "O[Si:1](O)(O)[N:2]([SiH3])[SiH3]", "etchant_smiles": "[OH2:3].N", "numbered_atoms": "1 is the centre, 2 leaves it, and 3 or an atom like it attacks. Protons on N, O, S and halogens are free to move, so the names are of the starting forms.", "total_charge": 0, "method": {"search": "A learned potential (OrbMol-v2), with a correction for the solvent that we fitted to DFT, searched at random for the complexes, intermediates and saddles, with protons passing directly or by way of the other molecules. It kept only paths on which the named etchant breaks the named bond, though a water may bind the centre too, and which leave the cluster's other bonds whole. So an attack by another of the molecules, on another bond or on a capping group may be faster. Most of that search ran on a quicker network that we taught to copy the potential, which then refined the lowest. All structures are closed shells, so no path by way of radicals, or of the solid's own electrons and holes, was searched.", "structures_and_vibrations": "B3LYP-D4 in PySCF, in a C-PCM continuum of water with SMD's radii (but at least 2 Å for metals), then converged the lowest candidates, followed each saddle downhill to both its ends by relaxations in short steps, and gave the vibrations, by differences of its forces. Its basis is def2-SVP on H to F, and def2-TZVP on heavier atoms without the main groups' f functions, with diffuse functions on N, chalcogens and halogens. Every structure, vibration and energy here is from DFT or beyond. ", "energies": "Final energies are single points by PySCF, in the def2-TZVPD basis with density fitting, in SMD's continuum of water at 25 °C, with SMD18's radii for Br and I and at least 2 Å for each metal. Elements past Kr have def2's scalar-relativistic core potentials, and there is no other relativity, no spin–orbit coupling and no counterpoise correction. The second continuum is C-PCM, with 1.2 times the van der Waals radii (1.32 Å for H, and at least 2.4 Å for metals) and no surface tensions. The values in a vacuum are on the same structures. There most ions with two or more negative charges don't bind their last electrons, which only the basis holds in. CCSD(T) is a composite estimate of its basis limit in a vacuum, with ωB97M-V's solvation energy added: Hartree–Fock in quadruple zeta, MP2's correlation extrapolated from triple and quadruple zeta (both by PySCF), and Psi4's DLPNO-CCSD(T) less its local MP2 in triple zeta, with its normal cut-offs, but for a tight one on pairs and looser ones on triples. The bases are jun-cc-pV(n+d)Z for H, B to F and Al to Cl, cc-pwCVnZ for the d block, and aug-cc-pwCVnZ less its highest diffuse shell for the heavier p block, with core potentials from Cu on. The d block's outer cores and the heavier p block's d shells are correlated, and other cores are frozen. On 14 small reactions of ours, the local approximation was 0.014 eV (0.6% of their mean size) from canonical CCSD(T) on average, and at most 0.04 eV (3%), and bound every complex a little too weakly.", "charges_and_bond_orders": "Charges, Wiberg's bond orders (both in intrinsic atomic orbitals) and frontier levels are ωB97M-V's in SMD. Atoms are numbered by their lines in that point's own structure, and angles are in degrees.", "free_energies": "A free energy adds to each method's energy the zero-point and thermal terms of a rigid rotor and harmonic oscillator, with Grimme's free-rotor entropy for soft modes, at 1 mol/L. Each state is the lowest arrangement that was found for it, with no symmetry number or entropy of conformers, so values are for one bond. Changes of conformer and of hydrogen bonds, the moves of protons away from an intermediate's centre or within the reactants' and products' complexes, and a metal's uptake of water are all taken to be fast.", "barriers_and_rates": "The barrier is the largest rise in free energy along the path, from the separate reactants, their complex, or any intermediate that is reached before that rise's top. B3LYP-D4, with estimated thermal terms, judges which minima off the path are so reached. But where such a minimum seemed deep enough to raise the barrier, and its way in lay within about 30 kJ/mol of that top, ωB97M-V at 25 °C settles it for all methods. Every method's barrier is along the path that is lowest by ωB97M-V, which needn't be its own lowest. Rates are Eyring's, with no tunnelling or recrossing. The continuum is that of pure water at 25 °C at every temperature, which is a rough stand-in for a hot or concentrated bath, and its own entropy is counted in the energy. Bringing molecules together costs a gas's entropy here, so a barrier from the separate reactants probably grows too fast with temperature, by roughly 15 kJ/mol in 100 K, and these rates give no reliable activation energy."}, "known_errors": "These calculations missed their check against measurements, in every method. On 31 measured rates of molecules in water, ωB97M-V's barriers are 13 kJ/mol (17%) off on average, which is over a hundredfold in rate. It orders 49 of 53 clearly different pairs of molecules' rates rightly, but its differences are about as far off as the measured ones are large. Against 19 etch rates of Si, Ge and their compounds, each taken as one site's barrier, it's 27 kJ/mol (30%) off, and orders only 16 of 21 clear pairs rightly, so it doesn't predict selectivities. Its 22 activation energies are 30 kJ/mol (51%) too low on average. No molecule tested an oxidation, fluoride's attack on Si, or any bond of Si or Ge but Si–O, and nothing tested HfO₂, ZrO₂, a low-k film or any III–V compound but AlN. For Si–N bonds, ωB97M-V's barriers are 38 kJ/mol (40%) too low on average against six etch rates of silicon nitride, and they wrongly make it faster than silica in dilute HF. Water's own path also runs in such a bath, so a barrier above water's doesn't mean that this etchant slows the step. In our own tests, three new searches in place of the one, with an earlier and less thorough way of following them up, moved 102 barriers by 4 kJ/mol (6%) on average, 13 of them by over 10, and by at most 26. Converging and vibrating the structures again in a triple-zeta basis on every atom moved 21 smaller cases' barriers by 1.2 kJ/mol (1.4%) on average, and by at most 4. The forces leave out the grid's response. Adding it, on a finer grid, moved 34 structures' free energies by 0.3 kJ/mol on average (0.4% of a typical barrier), and by at most 3.", "separate_reactants": {"about": "The zero of every level is the cluster alone at 1 mol/L, and the etchant together with its waters at 1 mol/L, each in the continuum.", "cluster": {"centre": "Si2", "centre's_charge": 1.9, "centre's_neighbours": [{"atoms": "Si2–N5", "group": "N(Si)(Si), which leaves", "length_ang": 1.715, "bond_order": 0.74, "charge": -1.35, "hydrogen_bonds_accepted": 0}, {"atoms": "Si2–O1", "group": "OH", "length_ang": 1.641, "bond_order": 0.75, "charge": -0.9, "hydrogen_bonds_accepted": 0, "angle_from_the_leaving_atom": 103}, {"atoms": "Si2–O3", "group": "OH", "length_ang": 1.64, "bond_order": 0.75, "charge": -0.91, "hydrogen_bonds_accepted": 0, "angle_from_the_leaving_atom": 114}, {"atoms": "Si2–O4", "group": "OH", "length_ang": 1.64, "bond_order": 0.75, "charge": -0.91, "hydrogen_bonds_accepted": 0, "angle_from_the_leaving_atom": 114}], "highest_filled_eV": -9.952, "lowest_empty_eV": 0.668}, "etchant_with_its_waters": {"molecules": "NH₃ + 4 H₂O", "highest_filled_eV": -10.638, "imaginary_modes_counted_as_real_per_cm": ["34i"]}}, "mechanism": "associative: the centre takes a new group, and the bond breaks afterwards", "lowest_path_found": [{"point": "the reactants' complex", "molecules": "Si₃H₈NO₃⁻ + NH₄⁺ + 4 H₂O", "free_energy_at_25_C_kJ_per_mol": {"ωB97M-V": 14.1, "PBE0-D3(BJ)": 2.5, "r²SCAN-D4": -1.5, "LC-ωPBE-D3(BJ)": 8.5, "ωB97M-V in C-PCM": 18.0}, "energy_without_thermal_terms_by_ωB97M-V_kJ_per_mol": -52.1, "centre": "Si2", "centre's_charge": 1.83, "centre's_neighbours": [{"atoms": "Si2–N5", "group": "N(Si)(Si), which leaves", "length_ang": 1.748, "bond_order": 0.68, "charge": -1.35, "hydrogen_bonds_accepted": 0}, {"atoms": "Si2–O1", "group": "O", "length_ang": 1.606, "bond_order": 0.87, "charge": -1.02, "hydrogen_bonds_accepted": 3, "angle_from_the_leaving_atom": 111}, {"atoms": "Si2–O3", "group": "OH", "length_ang": 1.651, "bond_order": 0.74, "charge": -0.94, "hydrogen_bonds_accepted": 0, "angle_from_the_leaving_atom": 110}, {"atoms": "Si2–O4", "group": "OH", "length_ang": 1.647, "bond_order": 0.74, "charge": -0.93, "hydrogen_bonds_accepted": 0, "angle_from_the_leaving_atom": 103}]}, {"point": "saddle 1", "what": "Between the two ends of its descents, Si2–O12 forms and H31 moves from O12 to N9.", "unstable_mode_per_cm": "436i", "that_mode_mostly_changes": ["N9–H31", "O12–H31"], "free_energy_at_25_C_kJ_per_mol": {"ωB97M-V": 58.6, "PBE0-D3(BJ)": 56.7, "r²SCAN-D4": 48.5, "LC-ωPBE-D3(BJ)": 55.5, "ωB97M-V in C-PCM": 62.5}, "energy_without_thermal_terms_by_ωB97M-V_kJ_per_mol": -9.2, "centre": "Si2", "centre's_charge": 1.82, "centre's_neighbours": [{"atoms": "Si2–N5", "group": "N(Si)(Si), which leaves", "length_ang": 1.758, "bond_order": 0.67, "charge": -1.34, "hydrogen_bonds_accepted": 0}, {"atoms": "Si2–O1", "group": "OH", "length_ang": 1.688, "bond_order": 0.68, "charge": -0.87, "hydrogen_bonds_accepted": 1, "angle_from_the_leaving_atom": 117}, {"atoms": "Si2–O3", "group": "OH", "length_ang": 1.674, "bond_order": 0.72, "charge": -0.92, "hydrogen_bonds_accepted": 0, "angle_from_the_leaving_atom": 121}, {"atoms": "Si2–O4", "group": "OH", "length_ang": 1.724, "bond_order": 0.6, "charge": -0.9, "hydrogen_bonds_accepted": 1, "angle_from_the_leaving_atom": 97}, {"atoms": "Si2–O12", "group": "OH₂", "length_ang": 1.967, "bond_order": 0.37, "charge": -0.76, "hydrogen_bonds_accepted": 0, "angle_from_the_leaving_atom": 86}], "other_changing_bonds": [{"atoms": "N9–H31", "length_ang": 1.374, "bond_order": 0.36}, {"atoms": "O12–H31", "length_ang": 1.145, "bond_order": 0.49}]}, {"point": "intermediate 1", "what": "an adduct", "molecules": "Si₃H₁₀NO₄⁻ + NH₄⁺ + 3 H₂O", "free_energy_at_25_C_kJ_per_mol": {"ωB97M-V": 45.5, "PBE0-D3(BJ)": 47.5, "r²SCAN-D4": 39.8, "LC-ωPBE-D3(BJ)": 45.6, "ωB97M-V in C-PCM": 48.0}, "energy_without_thermal_terms_by_ωB97M-V_kJ_per_mol": -35.9, "centre": "Si2", "centre's_charge": 1.81, "centre's_neighbours": [{"atoms": "Si2–N5", "group": "N(Si)(Si), which leaves", "length_ang": 1.77, "bond_order": 0.67, "charge": -1.33, "hydrogen_bonds_accepted": 0}, {"atoms": "Si2–O1", "group": "OH", "length_ang": 1.802, "bond_order": 0.53, "charge": -0.89, "hydrogen_bonds_accepted": 1, "angle_from_the_leaving_atom": 93}, {"atoms": "Si2–O3", "group": "OH", "length_ang": 1.704, "bond_order": 0.66, "charge": -0.87, "hydrogen_bonds_accepted": 1, "angle_from_the_leaving_atom": 118}, {"atoms": "Si2–O4", "group": "OH", "length_ang": 1.693, "bond_order": 0.69, "charge": -0.92, "hydrogen_bonds_accepted": 0, "angle_from_the_leaving_atom": 119}, {"atoms": "Si2–O10", "group": "OH", "length_ang": 1.777, "bond_order": 0.53, "charge": -0.89, "hydrogen_bonds_accepted": 1, "angle_from_the_leaving_atom": 93}]}, {"point": "saddle 2", "what": "Between the two ends of its descents, Si2–N5 breaks and H26 moves from N9 to N5.", "unstable_mode_per_cm": "1165i", "that_mode_mostly_changes": ["N5–H26", "N9–H26"], "free_energy_at_25_C_kJ_per_mol": {"ωB97M-V": 75.0, "PBE0-D3(BJ)": 70.4, "r²SCAN-D4": 59.6, "LC-ωPBE-D3(BJ)": 71.1, "ωB97M-V in C-PCM": 80.0}, "energy_without_thermal_terms_by_ωB97M-V_kJ_per_mol": 6.6, "centre": "Si2", "centre's_charge": 1.82, "centre's_neighbours": [{"atoms": "Si2–N5", "group": "N(Si)(Si), which leaves", "length_ang": 1.973, "bond_order": 0.45, "charge": -1.22, "hydrogen_bonds_accepted": 1}, {"atoms": "Si2–O1", "group": "OH", "length_ang": 1.68, "bond_order": 0.7, "charge": -0.91, "hydrogen_bonds_accepted": 0, "angle_from_the_leaving_atom": 93}, {"atoms": "Si2–O3", "group": "OH", "length_ang": 1.781, "bond_order": 0.54, "charge": -0.85, "hydrogen_bonds_accepted": 2, "angle_from_the_leaving_atom": 176}, {"atoms": "Si2–O4", "group": "OH", "length_ang": 1.667, "bond_order": 0.7, "charge": -0.91, "hydrogen_bonds_accepted": 0, "angle_from_the_leaving_atom": 85}, {"atoms": "Si2–O8", "group": "OH", "length_ang": 1.685, "bond_order": 0.68, "charge": -0.91, "hydrogen_bonds_accepted": 0, "angle_from_the_leaving_atom": 87}], "other_changing_bonds": [{"atoms": "N5–H26", "length_ang": 1.31, "bond_order": 0.42}, {"atoms": "N9–H26", "length_ang": 1.306, "bond_order": 0.43}], "other_imaginary_modes_counted_as_real_per_cm": ["20i"]}, {"point": "the products' complex", "molecules": "SiH₃O₄⁻ + Si₂H₇N + NH₄⁺ + 3 H₂O", "free_energy_at_25_C_kJ_per_mol": {"ωB97M-V": -0.3, "PBE0-D3(BJ)": -8.9, "r²SCAN-D4": -14.1, "LC-ωPBE-D3(BJ)": -3.4, "ωB97M-V in C-PCM": 11.3}, "energy_without_thermal_terms_by_ωB97M-V_kJ_per_mol": -69.8, "centre": "Si2", "centre's_charge": 1.88, "centre's_neighbours": [{"atoms": "Si2–N5", "group": "NH(Si)(Si), which leaves", "length_ang": 3.778, "bond_order": 0, "charge": -1.18, "hydrogen_bonds_accepted": 1}, {"atoms": "Si2–O1", "group": "OH", "length_ang": 1.659, "bond_order": 0.71, "charge": -0.93, "hydrogen_bonds_accepted": 0}, {"atoms": "Si2–O3", "group": "OH", "length_ang": 1.674, "bond_order": 0.66, "charge": -0.89, "hydrogen_bonds_accepted": 1}, {"atoms": "Si2–O4", "group": "O", "length_ang": 1.586, "bond_order": 0.93, "charge": -1.06, "hydrogen_bonds_accepted": 3}, {"atoms": "Si2–O11", "group": "OH", "length_ang": 1.644, "bond_order": 0.74, "charge": -0.95, "hydrogen_bonds_accepted": 0}]}], "barrier": {"at_25_C_kJ_per_mol": {"ωB97M-V": 75.0, "PBE0-D3(BJ)": 70.4, "r²SCAN-D4": 61.0, "LC-ωPBE-D3(BJ)": 71.1, "ωB97M-V in C-PCM": 80.0}, "range_over_the_methods_kJ_per_mol": 19.0, "that_range_as_percent_of_ωB97M-V's_barrier": 25, "by_ωB97M-V_it_runs": "from the separate reactants to saddle 2", "its_parts_by_ωB97M-V_kJ_per_mol": {"energy_in_a_vacuum": 8.9, "the_continuum": -2.2, "zero_point_energy": 8.0, "thermal_enthalpy": -4.9, "minus_T_times_entropy": 65.3}, "the_same_rise_by_the_structures'_B3LYP-D4_kJ_per_mol": 85.8}, "rates": [{"celsius": 25, "barrier_by_ωB97M-V_kJ_per_mol": 75.0, "log10_of_the_rate_per_second_with_1_mol_per_L_of_etchant": {"ωB97M-V": -0.3, "PBE0-D3(BJ)": 0.5, "r²SCAN-D4": 2.1, "LC-ωPBE-D3(BJ)": 0.3, "ωB97M-V in C-PCM": -1.2}, "log10_of_the_dilute_rate_constant_from_the_separate_reactants_by_ωB97M-V_L_per_mol_s": -0.3}, {"celsius": 80, "barrier_by_ωB97M-V_kJ_per_mol": 87.1, "log10_of_the_rate_per_second_with_1_mol_per_L_of_etchant": {"ωB97M-V": 0.0, "PBE0-D3(BJ)": 0.7, "r²SCAN-D4": 2.3, "LC-ωPBE-D3(BJ)": 0.5, "ωB97M-V in C-PCM": -0.8}}], "another_path": {"mechanism": "associative: the centre takes a new group, and the bond breaks afterwards", "points": ["the reactants' complex", "saddle 1", "intermediate 1", {"point": "saddle 3", "what": "Between the two ends of its descents, H26 moves from N9 to N5.", "unstable_mode_per_cm": "1150i", "that_mode_mostly_changes": ["N9–H26", "N5–H26"], "free_energy_at_25_C_kJ_per_mol": {"ωB97M-V": 77.6, "PBE0-D3(BJ)": 74.5, "r²SCAN-D4": 65.0, "LC-ωPBE-D3(BJ)": 73.9, "ωB97M-V in C-PCM": 89.4}, "energy_without_thermal_terms_by_ωB97M-V_kJ_per_mol": -2.3, "centre": "Si2", "centre's_charge": 1.82, "centre's_neighbours": [{"atoms": "Si2–N5", "group": "NH(Si)(Si), which leaves", "length_ang": 1.942, "bond_order": 0.47, "charge": -1.21, "hydrogen_bonds_accepted": 0}, {"atoms": "Si2–O1", "group": "OH", "length_ang": 1.691, "bond_order": 0.67, "charge": -0.89, "hydrogen_bonds_accepted": 1, "angle_from_the_leaving_atom": 88}, {"atoms": "Si2–O3", "group": "OH", "length_ang": 1.767, "bond_order": 0.58, "charge": -0.91, "hydrogen_bonds_accepted": 1, "angle_from_the_leaving_atom": 176}, {"atoms": "Si2–O4", "group": "OH", "length_ang": 1.683, "bond_order": 0.69, "charge": -0.9, "hydrogen_bonds_accepted": 0, "angle_from_the_leaving_atom": 87}, {"atoms": "Si2–O8", "group": "OH", "length_ang": 1.69, "bond_order": 0.65, "charge": -0.87, "hydrogen_bonds_accepted": 1, "angle_from_the_leaving_atom": 87}], "other_changing_bonds": [{"atoms": "N5–H26", "length_ang": 1.296, "bond_order": 0.43}, {"atoms": "N9–H26", "length_ang": 1.319, "bond_order": 0.42}]}, {"point": "intermediate 2", "what": "an adduct", "molecules": "Si₃H₁₁NO₄ + NH₃ + 3 H₂O", "free_energy_at_25_C_kJ_per_mol": {"ωB97M-V": 54.1, "PBE0-D3(BJ)": 60.0, "r²SCAN-D4": 55.7, "LC-ωPBE-D3(BJ)": 55.1, "ωB97M-V in C-PCM": 61.1}, "energy_without_thermal_terms_by_ωB97M-V_kJ_per_mol": -24.8, "centre": "Si2", "centre's_charge": 1.86, "centre's_neighbours": [{"atoms": "Si2–N5", "group": "NH(Si)(Si), which leaves", "length_ang": 2.077, "bond_order": 0.36, "charge": -1.1, "hydrogen_bonds_accepted": 0}, {"atoms": "Si2–O1", "group": "OH", "length_ang": 1.68, "bond_order": 0.67, "charge": -0.87, "hydrogen_bonds_accepted": 1, "angle_from_the_leaving_atom": 84}, {"atoms": "Si2–O3", "group": "OH", "length_ang": 1.668, "bond_order": 0.7, "charge": -0.9, "hydrogen_bonds_accepted": 0, "angle_from_the_leaving_atom": 83}, {"atoms": "Si2–O4", "group": "OH", "length_ang": 1.68, "bond_order": 0.68, "charge": -0.88, "hydrogen_bonds_accepted": 1, "angle_from_the_leaving_atom": 85}, {"atoms": "Si2–O11", "group": "OH", "length_ang": 1.717, "bond_order": 0.65, "charge": -0.94, "hydrogen_bonds_accepted": 0, "angle_from_the_leaving_atom": 177}]}, {"point": "saddle 4", "what": "Between the two ends of its descents, Si2–N5 breaks.", "unstable_mode_per_cm": "166i", "that_mode_mostly_changes": ["Si2–N5"], "free_energy_at_25_C_kJ_per_mol": {"ωB97M-V": 52.0, "PBE0-D3(BJ)": 59.6, "r²SCAN-D4": 54.2, "LC-ωPBE-D3(BJ)": 55.9, "ωB97M-V in C-PCM": 60.3}, "energy_without_thermal_terms_by_ωB97M-V_kJ_per_mol": -22.6, "note": "By ωB97M-V, with the thermal terms, it lies under a neighbouring minimum, and so is no barrier from that side.", "centre": "Si2", "centre's_charge": 1.89, "centre's_neighbours": [{"atoms": "Si2–N5", "group": "NH(Si)(Si), which leaves", "length_ang": 2.347, "bond_order": 0.22, "charge": -1.12, "hydrogen_bonds_accepted": 0}, {"atoms": "Si2–O1", "group": "OH", "length_ang": 1.663, "bond_order": 0.69, "charge": -0.87, "hydrogen_bonds_accepted": 1, "angle_from_the_leaving_atom": 79}, {"atoms": "Si2–O3", "group": "OH", "length_ang": 1.652, "bond_order": 0.72, "charge": -0.9, "hydrogen_bonds_accepted": 0, "angle_from_the_leaving_atom": 80}, {"atoms": "Si2–O4", "group": "OH", "length_ang": 1.664, "bond_order": 0.7, "charge": -0.88, "hydrogen_bonds_accepted": 1, "angle_from_the_leaving_atom": 81}, {"atoms": "Si2–O11", "group": "OH", "length_ang": 1.686, "bond_order": 0.69, "charge": -0.93, "hydrogen_bonds_accepted": 0, "angle_from_the_leaving_atom": 176}]}, "the products' complex"], "barrier_at_25_C_kJ_per_mol": {"ωB97M-V": 77.6, "PBE0-D3(BJ)": 74.5, "r²SCAN-D4": 66.4, "LC-ωPBE-D3(BJ)": 73.9, "ωB97M-V in C-PCM": 89.4}}, "net_reaction": {"about": "That bond's reaction with the neutral reagent, between separate molecules in the continuum with no explicit water, each at 1 mol/L but for water, which is pure. Against eight measured equilibria, ωB97M-V's net reactions are 28 kJ/mol (109%) too favourable for the four in which HF replaces a borate's OH, and 6 (47%) off on average for the rest.", "smiles": "O + O[Si](O)(O)N([SiH3])[SiH3] >> O[Si](O)(O)O + [SiH3]N[SiH3]", "free_energy_at_25_C_kJ_per_mol": {"ωB97M-V": -39.7, "PBE0-D3(BJ)": -37.3, "r²SCAN-D4": -43.1, "LC-ωPBE-D3(BJ)": -34.2, "CCSD(T)": -39.4, "ωB97M-V in C-PCM": -42.1}, "energy_without_thermal_terms_by_ωB97M-V_kJ_per_mol": -20.1}, "starts_in_the_search": 10356, "series": ["Si–N(SiH₃)₂, with NH₂ or OH on the centre, in which what changes is the number of OH groups on the centre", "Si(OH)₃ bound to N, in which what changes is the group that leaves", "Si(OH)₃ bound to SiH₃ through a bridge, in which what changes is the bridge", "Si(OH)₃–N(SiH₃)₂ with each etchant"], "structures_ang": {"the separate cluster": ["O 1.370 1.654 0.759", "Si 0.498 1.068 -0.501", "O 1.405 0.837 -1.848", "O -0.605 2.141 -1.068", "N -0.192 -0.372 0.126", "Si 0.093 -0.876 1.779", "Si -1.209 -1.384 -0.876", "H 1.863 2.482 0.658", "H 2.133 0.199 -1.802", "H -1.312 2.427 -0.471", "H 1.529 -1.132 2.041", "H -0.408 0.120 2.756", "H -0.659 -2.144 1.958", "H -0.630 -2.744 -1.007", "H -2.565 -1.513 -0.288", "H -1.310 -0.761 -2.216"], "the reactants' complex": ["O 0.520 0.172 0.535", "Si -0.246 -0.850 -0.438", "O 0.741 -1.403 -1.639", "O -0.866 -2.167 0.334", "N -1.669 -0.116 -1.140", "Si -1.511 1.164 -2.303", "Si -3.258 -0.612 -0.640", "O 2.390 1.823 -0.324", "N -0.950 2.052 1.599", "O 1.848 -0.713 2.634", "O 2.845 0.165 -2.431", "O 0.601 -3.125 2.427", "H -0.332 1.257 1.162", "H 1.506 -0.844 -1.923", "H -0.341 -2.559 1.076", "H -2.148 0.816 -3.601", "H -0.071 1.428 -2.533", "H -2.148 2.418 -1.820", "H -3.582 -2.007 -1.028", "H -4.227 0.288 -1.323", "H -3.457 -0.475 0.826", "H 3.081 1.833 0.355", "H 1.682 1.202 0.028", "H -0.469 2.488 2.392", "H -1.841 1.665 1.927", "H -1.146 2.774 0.897", "H 1.380 -0.356 1.818", "H 2.790 -0.714 2.408", "H 3.690 -0.297 -2.325", "H 2.809 0.815 -1.682", "H 1.229 -3.812 2.156", "H 1.152 -2.312 2.573"], "saddle 1": ["O -1.938 -0.403 -0.905", "Si -0.268 -0.442 -0.665", "O 0.721 -1.290 -1.716", "O -0.337 -1.747 0.461", "N 0.410 0.742 0.443", "Si -0.111 2.397 0.481", "Si 1.576 0.193 1.606", "O 1.141 -3.837 -0.247", "N 2.236 1.650 -2.416", "O -1.844 -1.423 2.790", "O -3.627 -0.059 1.233", "O -0.160 0.979 -2.021", "H -3.069 -0.209 0.431", "H 0.963 -2.181 -1.405", "H -0.863 -1.621 1.280", "H 0.038 2.891 1.877", "H -1.538 2.522 0.102", "H 0.687 3.305 -0.383", "H 2.410 1.359 2.005", "H 2.474 -0.831 1.022", "H 0.980 -0.359 2.851", "H 1.994 -3.789 0.210", "H 0.575 -3.149 0.192", "H 2.765 1.531 -1.548", "H 2.686 1.071 -3.129", "H 2.335 2.626 -2.703", "H -2.555 -0.896 2.348", "H -1.373 -0.792 3.354", "H -2.254 0.284 -1.509", "H -4.444 -0.553 1.071", "H 0.923 1.289 -2.224", "H -0.531 0.742 -2.886"], "intermediate 1": ["O -1.452 -0.036 -1.485", "Si -0.125 -0.528 -0.369", "O -0.647 0.595 0.802", "O 0.968 -0.150 -1.605", "N -0.725 -2.188 -0.234", "Si -0.360 -3.092 1.201", "Si -1.622 -2.887 -1.540", "O -1.111 2.581 -2.065", "N 2.242 1.686 1.242", "O 1.250 -0.826 0.716", "O 1.225 3.337 -0.829", "O 0.094 1.428 3.277", "H -2.344 -0.108 -1.117", "H -1.426 1.103 0.540", "H 0.537 0.091 -2.437", "H -0.570 -2.299 2.437", "H 1.012 -3.664 1.238", "H -1.298 -4.247 1.264", "H -1.004 -2.603 -2.859", "H -1.622 -4.365 -1.367", "H -3.048 -2.465 -1.598", "H -1.047 2.676 -3.027", "H 1.770 1.909 2.131", "H 3.255 1.796 1.342", "H 1.882 2.318 0.490", "H 1.989 0.688 1.009", "H -1.271 1.610 -1.908", "H 1.929 -1.377 0.303", "H 1.072 4.250 -0.545", "H 0.381 3.061 -1.270", "H 0.277 0.665 3.845", "H -0.212 1.040 2.419"], "saddle 2": ["O -0.174 -2.014 0.160", "Si 0.448 -0.503 -0.232", "O 1.838 -0.798 0.842", "O -0.002 0.841 0.644", "N -1.090 -0.055 -1.383", "Si -1.255 1.698 -1.577", "Si -1.233 -0.943 -2.898", "O 1.407 -0.393 -1.613", "N -3.144 -0.592 0.144", "O 3.672 1.188 1.082", "O 1.530 1.942 2.747", "O 1.425 -0.762 3.532", "H -0.921 -2.359 -0.345", "H 2.277 -1.644 0.674", "H 0.575 1.179 1.365", "H 0.034 2.411 -1.683", "H -2.110 2.276 -0.517", "H -1.972 1.910 -2.869", "H -0.436 -0.336 -3.988", "H -2.659 -0.947 -3.317", "H -0.810 -2.348 -2.689", "H 2.350 -0.544 -1.454", "H -2.954 -0.263 1.095", "H -3.337 -1.597 0.195", "H -3.993 -0.127 -0.187", "H -2.125 -0.343 -0.634", "H 3.700 1.675 0.245", "H 3.051 0.431 0.918", "H 2.367 1.862 2.237", "H 1.480 1.090 3.234", "H 0.528 -1.075 3.721", "H 1.531 -0.861 2.551"], "the products' complex": ["O 2.774 2.177 1.433", "Si 1.425 1.230 1.244", "O 1.771 -0.274 1.894", "O 0.938 0.997 -0.247", "N -1.548 -0.487 -0.333", "Si -1.521 -1.901 0.674", "Si -2.448 -0.278 -1.803", "O -0.512 2.855 -1.475", "N 1.795 -0.951 -1.811", "O -2.277 1.618 1.534", "O 0.346 2.015 2.204", "O 2.494 -2.520 0.475", "H 3.594 1.850 1.036", "H 2.071 -0.299 2.815", "H 1.033 -1.311 -2.392", "H -0.529 -2.918 0.234", "H -1.186 -1.514 2.066", "H -2.870 -2.517 0.642", "H -3.166 1.022 -1.817", "H -1.564 -0.323 -2.997", "H -3.445 -1.373 -1.895", "H 0.035 2.168 -0.998", "H -1.319 2.933 -0.946", "H -0.652 0.045 -0.319", "H 2.578 -0.683 -2.414", "H 2.100 -1.683 -1.136", "H 1.456 -0.109 -1.224", "H -2.168 0.904 0.862", "H -0.612 1.895 1.988", "H -2.632 2.373 1.040", "H 1.812 -3.190 0.633", "H 2.226 -1.751 1.033"], "saddle 3": ["O 0.216 -1.622 0.403", "Si 1.119 -0.528 -0.516", "O 2.648 -0.923 0.276", "O 1.654 -0.984 -2.046", "N -0.537 0.029 -1.366", "Si -0.510 1.690 -1.978", "Si -1.171 -1.135 -2.540", "O 1.256 1.062 0.041", "N -2.421 0.117 0.443", "O -0.225 2.146 2.110", "O 2.522 -0.593 3.033", "O -0.350 -0.485 3.031", "H 0.772 -2.244 0.895", "H 2.996 -1.810 0.107", "H 2.559 -1.326 -2.077", "H -1.561 1.779 -3.031", "H 0.778 2.055 -2.604", "H -0.877 2.645 -0.910", "H -2.650 -0.985 -2.558", "H -0.850 -2.523 -2.151", "H -0.672 -0.858 -3.908", "H 2.121 1.263 0.428", "H -2.141 0.691 1.243", "H -2.646 -0.817 0.793", "H -3.275 0.519 0.048", "H -1.449 0.063 -0.446", "H -0.985 2.654 1.791", "H 0.230 1.823 1.298", "H 1.550 -0.552 3.158", "H 2.621 -0.715 2.060", "H -0.307 -0.909 2.152", "H -0.417 0.473 2.817"], "intermediate 2": ["O -2.147 -0.346 -1.279", "Si -0.821 -1.335 -1.573", "O 0.201 -1.030 -2.855", "O -0.292 -2.252 -0.269", "N 0.239 0.209 -0.676", "Si -0.376 1.833 -1.150", "Si 2.014 0.027 -0.890", "O 1.086 -2.033 2.112", "N 1.264 2.730 2.224", "O -0.218 0.416 2.346", "O -1.651 -2.587 -2.405", "O -2.797 0.001 1.472", "H -2.959 -0.614 -1.733", "H 0.075 -1.624 -3.609", "H -0.525 -3.189 -0.342", "H -0.750 1.831 -2.575", "H 0.748 2.786 -0.959", "H -1.485 2.223 -0.264", "H 2.665 0.673 0.272", "H 2.396 -1.395 -0.940", "H 2.403 0.741 -2.123", "H 0.646 -2.149 1.238", "H 2.034 -2.133 1.939", "H 1.624 3.045 3.128", "H 0.711 3.503 1.845", "H 0.031 0.127 0.337", "H 0.378 -0.362 2.398", "H -1.890 0.170 1.816", "H -2.377 -3.013 -1.930", "H 2.073 2.621 1.607", "H -2.656 -0.114 0.511", "H 0.354 1.242 2.326"], "saddle 4": ["O -2.106 -0.387 -1.264", "Si -0.885 -1.445 -1.661", "O 0.156 -1.051 -2.882", "O -0.290 -2.288 -0.355", "N 0.341 0.274 -0.637", "Si -0.321 1.852 -1.115", "Si 2.077 0.038 -0.903", "O 0.986 -1.959 2.081", "N 1.203 2.725 2.164", "O -0.274 0.443 2.703", "O -1.726 -2.649 -2.488", "O -2.704 -0.022 1.504", "H -2.954 -0.556 -1.705", "H 0.058 -1.597 -3.677", "H -0.474 -3.239 -0.394", "H -0.729 1.827 -2.534", "H 0.750 2.876 -0.974", "H -1.437 2.219 -0.224", "H 2.831 0.666 0.210", "H 2.424 -1.396 -0.961", "H 2.437 0.722 -2.165", "H 0.574 -2.098 1.198", "H 1.938 -2.068 1.941", "H 1.567 3.106 3.040", "H 0.659 3.472 1.727", "H 0.111 0.117 0.352", "H 0.293 -0.343 2.543", "H -1.823 0.174 1.905", "H -2.454 -3.086 -2.022", "H 2.012 2.561 1.560", "H -2.518 -0.138 0.552", "H 0.277 1.249 2.480"]}, "run_times": ["search by a learned potential (OrbMol-v2) plus a model of solvation (32 atoms): 656 s on 32 vCPUs (Intel Xeon).", "convergence of saddles, with the descents to their ends, by B3LYP-D4 in C-PCM water, in PySCF, 4 runs (32 atoms): 742 to 1,092 s each on 16 vCPUs (AMD EPYC, Intel Xeon).", "relaxation of the lowest candidates by B3LYP-D4 in C-PCM water, in PySCF, 4 runs (32 atoms): 532 to 580 s each on 16 vCPUs (AMD EPYC).", "vibrations by B3LYP-D4 in C-PCM water, in PySCF, 8 runs (32 atoms): 628 to 1,002 s each on 32 vCPUs (AMD EPYC, Intel Xeon).", "search by a learned potential (OrbMol-v2) plus a model of solvation, 2 runs (16 atoms): 198 to 433 s each on 16 vCPUs (AMD EPYC).", "relaxation of the lowest candidates by B3LYP-D4 in C-PCM water, in PySCF, 5 runs (3 to 16 atoms): 17 to 279 s each on 4 vCPUs (AMD EPYC, Intel Xeon).", "vibrations by B3LYP-D4 in C-PCM water, in PySCF (16 atoms): 222 s on 16 vCPUs (Intel Xeon).", "vibrations by B3LYP-D4 in C-PCM water, in PySCF, 4 runs (3 to 16 atoms): 7 to 267 s each on 4 vCPUs (AMD EPYC).", "search by a learned potential (OrbMol-v2) plus a model of solvation, 3 runs (3 to 10 atoms): 10 to 208 s each on 4 vCPUs (AMD EPYC).", "def2-TZVPD single points in PySCF, in four functionals in SMD water, and in ωB97M-V also in C-PCM and a vacuum, 8 runs (32 atoms): 630 to 920 s each on 8 vCPUs (AMD EPYC, Intel Xeon).", "def2-TZVPD single points in PySCF, in four functionals in SMD water, and in ωB97M-V also in C-PCM and a vacuum, 5 runs (3 to 16 atoms): 18 to 285 s each on 4 vCPUs (AMD EPYC, Intel Xeon)."]}